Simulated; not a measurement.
{"formula": "C7H5N3O6", "space_group": "P-1", "property": "spin–orbit splittings at the band edges", "method": {"name": "r²SCAN with spin–orbit coupling", "program": "dft", "known_error": "In our tests on 11 semiconductors with no atom heavier than tellurium, r²SCAN's split-off energies were typically 5% under the measured ones (in Carrier and Wei, arXiv:cond-mat/0403409), while its gaps are usually too narrow, and its spin splittings have had only one test against measurement (Sakano et al., arXiv:1205.3005)."}, "notes": ["The bands, and so the gap, were made self-consistent with spin–orbit coupling, with no atom moved.", "The crystal has an inversion, which with time reversal keeps every level twofold, so no band's spins are split.", "Coordinates of k are in the reciprocal axes of the conventional cell.", "The remaining notes are on the crystal's structure and ground state.", "In a crystal of molecules, the gap in r²SCAN+rVV10 was typically 35 to 45% narrower than by G₀W₀ in our tests."], "structure": {"cell": {"a": 7.724, "b": 8.078, "c": 8.551, "alpha": 82.75, "beta": 63.09, "gamma": 62.12}, "sites": [["C", "2i", 0.0408, 0.2582, 0.2056], ["C", "2i", 0.0265, 0.2552, 0.9265], ["C", "2i", 0.0716, 0.7248, 0.8906], ["C", "2i", 0.0536, 0.7406, 0.5989], ["C", "2i", 0.2566, 0.2289, 0.1081], ["C", "2i", 0.2417, 0.2251, 0.8348], ["C", "2i", 0.3562, 0.2143, 0.9257], ["H", "2i", -0.0784, 0.8303, 0.5639], ["H", "2i", 0.1322, 0.5986, 0.5345], ["H", "2i", 0.1763, 0.7899, 0.5465], ["H", "2i", 0.3469, 0.2181, 0.1788], ["H", "2i", 0.5219, 0.1959, 0.8515], ["O", "2i", 0.0368, 0.8897, 0.2419], ["O", "2i", 0.2606, 0.5944, 0.1451], ["O", "2i", 0.2318, 0.2837, 0.5686], ["O", "2i", 0.3435, 0.8009, 0.8402], ["O", "2i", 0.4257, 0.5625, 0.6796], ["O", "2i", 0.4509, 0.8765, 0.4314], ["N", "2i", 0.0994, 0.742, 0.1631], ["N", "2i", 0.2989, 0.6934, 0.7958], ["N", "2i", 0.349, 0.2094, 0.6427]], "relaxed_in": "r²SCAN+rVV10", "starting_structure": "a measured one from the Crystallography Open Database"}, "values": {"r²SCAN_gap_without_the_coupling_eV": 2.93, "r²SCAN_gap_with_the_coupling_eV": 2.93, "valence_top_at": "near k = (0.38, 0.46, 0.29)", "conduction_bottom_at": "near k = (0.22, 0.25, −0.07)", "valence_spin_splitting_meV": 0, "valence_spin_splitting_coefficient_α_eV_Å": 0, "conduction_spin_splitting_meV": 0, "conduction_spin_splitting_coefficient_α_eV_Å": 0}, "ground_state": {"method": "r²SCAN+rVV10", "program": "dft", "energy_above_hull_meV_per_atom": 670, "magnetic_order": "none"}, "notes_on_the_results": {"notes": ["Without the coupling, neither edge is a threefold level that lies clear of the other bands, so no split-off energy is given.", "The remaining notes are on the crystal's structure and ground state.", "Its volume ends 9% smaller than in the measured structure from which it began. The calculation leaves out thermal and zero-point expansion."]}, "run_times": {"this_property": ["r²SCAN single point, 2 runs (42 atoms): 9 s (3×3×3 k-mesh) and 26 s (120 k-points) on 16 vCPUs (Intel Xeon).", "r²SCAN single point with band energies, 2 runs (42 atoms, 3×3×3 k-mesh): 8 s (bands at 45 k-points) and 16 s (bands at 125 k-points) on 16 vCPUs (AMD EPYC).", "r²SCAN+SOC single point with band energies (42 atoms, 3×3×3 k-mesh, with a search for the band edges over many further k-points): 18 s on 16 vCPUs (AMD EPYC).", "Together these used 21 vCPU-minutes."]}}